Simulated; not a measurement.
{"formula": "Fe4Co", "space_group": "Fmmm", "property": "Bader charges", "method": {"name": "r²SCAN, with Bader's analysis of the density", "program": "our DFT code", "known_error": "In our tests on over 100 crystals, our DFT code's and VASP's mean charges of an element differed by 0.01 e in the median, and by about 0.3 e at most, in perchlorates, where our DFT code's match a calculation with all the electrons."}, "notes": ["Sites are numbered by element in the order of the structure's list, and are given only where an element's atoms differ by 0.05 e or more.", "A Bader charge is not an oxidation state: in a salt it's usually smaller, and in an alloy it also counts how the atoms share the space.", "Our own script averages the atoms' charges, and gives any maximum of the density on a bond between two like atoms of a non-metal or metalloid to those atoms.", "Electrons between the atoms, as in an electride, count as an atom's unless the density has a maximum there.", "The remaining notes are on the crystal's structure and ground state.", "r²SCAN puts the magnetic metals Cr, Fe and Co too low in energy beside many of their compounds, so one that has been made can seem unstable, most of all where that element is among its competing phases.", "r²SCAN can give a metal moments that are too large, or that the real one lacks, and can choose the wrong order."], "caution": "The crystal's structure or ground state is in some doubt; see the notes after the results.", "values": {"mean_charges_e": {"Fe": 0.03, "Co": -0.13}, "charges_of_unlike_sites_e": {"Fe1": 0.0, "Fe2": 0.06}, "mean_basin_volumes_Å3": {"Fe": 11.5, "Co": 11.6}}, "structure": {"cell": {"a": 2.848, "b": 4.03, "c": 20.072}, "sites": [["Fe", "8i", 0, 0, 0.1997], ["Fe", "8i", 0, 0, 0.4015], ["Co", "4a", 0, 0, 0]], "relaxed_in": "r²SCAN", "starting_structure": "a calculated one from the Alexandria database"}, "ground_state": {"method": "r²SCAN", "program": "our DFT code", "energy_above_hull_meV_per_atom": 44, "magnetic_order": "ferromagnetic"}, "notes_on_the_results": {"notes": ["The remaining notes are on the crystal's structure and ground state.", "The crystal lies 44 meV per atom above another structure of this formula, one from Alexandria in space group I4/mmm."]}, "run_times": {"this_property": ["Our DFT code, r²SCAN single point with Bader charges (5 atoms, 1,600 k-points, spin-polarised): 80 s on 4 vCPUs (AMD EPYC)."]}}